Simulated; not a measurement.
{"formula": "C26H38Cl2N2O4Ru2", "space_group": "P-1", "property": "band gap", "method": {"name": "HSE06, without phonons or spin–orbit coupling, but for the values that name the coupling", "program": "dft", "known_error": ""}, "notes": ["If this gap lies between the filled and the empty d levels of Ru, excitations within that shell can absorb light far below it.", "Coordinates of k are in the reciprocal axes of the conventional cell."], "values": {"band_gap_eV": 3.32, "gap_type": "indirect, but nearly direct", "valence_top_at": "zone-boundary point k = (0, 0, 0.5)", "conduction_bottom_at": "zone-boundary point k = (0.5, 0, 0.5)", "least_direct_gap_eV": 3.34, "least_direct_gap_at": "zone-boundary point k = (0.5, 0, 0.5)", "band_gap_with_spin_orbit_eV": 3.32}, "structure": {"cell": {"a": 8.332, "b": 9.388, "c": 10.225, "alpha": 71.55, "beta": 71.08, "gamma": 64.92}, "sites": [["N", "2i", 0.0521, 0.4818, 0.0492], ["H", "2i", 0.0374, 0.4615, 0.3547], ["H", "2i", 0.043, 0.0898, 0.315], ["H", "2i", 0.1115, 0.9821, 0.0854], ["H", "2i", 0.1199, 0.1241, 0.4413], ["H", "2i", 0.194, 0.029, 0.8111], ["H", "2i", 0.2133, 0.9322, 0.3988], ["H", "2i", 0.253, 0.5306, 0.5396], ["H", "2i", 0.2393, 0.4981, 0.7229], ["H", "2i", 0.3044, 0.2915, 0.4348], ["H", "2i", 0.3488, 0.4714, 0.2439], ["H", "2i", 0.3561, 0.0424, 0.1547], ["H", "2i", 0.3715, 0.1979, 0.732], ["H", "2i", 0.3778, 0.0949, 0.5366], ["H", "2i", 0.423, 0.0927, 0.2774], ["H", "2i", 0.4515, 0.4329, 0.6065], ["H", "2i", 0.4303, 0.8262, -0.0075], ["H", "2i", 0.4967, 0.7555, 0.1563], ["H", "2i", 0.4709, 0.3835, 0.9407], ["H", "2i", 0.521, 0.21, 0.4741], ["Ru", "2i", 0.0671, 0.6812, 0.0863], ["C", "2i", 0.0523, 0.5771, 0.3063], ["C", "2i", 0.0777, 0.1367, 0.7885], ["C", "2i", 0.0971, 0.8702, 0.1502], ["C", "2i", 0.1052, 0.2829, 0.7077], ["C", "2i", 0.1396, 0.3263, 0.0836], ["C", "2i", 0.1618, 0.0615, 0.3554], ["C", "2i", 0.2306, 0.5814, 0.2429], ["C", "2i", 0.2537, 0.7279, 0.1635], ["C", "2i", 0.2962, 0.2827, 0.6512], ["C", "2i", 0.3076, 0.1092, 0.2385], ["C", "2i", 0.3093, 0.4457, 0.6294], ["C", "2i", 0.3805, 0.2153, 0.5164], ["C", "2i", 0.438, 0.7316, 0.0876], ["O", "2i", 0.1359, 0.2226, 0.0299], ["O", "2i", 0.2408, 0.2796, 0.1784], ["Cl", "2i", 0.2633, 0.7048, 0.8504]], "relaxed_in": "r²SCAN+rVV10", "starting_structure": "a measured one from the Crystallography Open Database"}, "ground_state": {"method": "r²SCAN+rVV10", "program": "dft", "energy_above_hull_meV_per_atom": 161, "band_gap_eV": 2.21, "magnetic_order": "none"}, "notes_on_the_results": {"notes": ["Spin–orbit coupling doesn't change the gap in r²SCAN on this structure, and so is taken not to change HSE06's."]}, "run_times": {"this_property": ["HSE06 single point with band energies (74 atoms, 18 k-points, bands at 6 k-points): 49 s on 32 vCPUs (Intel Xeon).", "r²SCAN single point, 2 runs (74 atoms): 8 s (18 k-points) and 19 s (60 k-points) on 16 vCPUs (AMD EPYC).", "r²SCAN single point with band energies, 2 runs (74 atoms, 18 k-points): 12 s (bands at 32 k-points) and 58 s (bands at 70 k-points) on 16 vCPUs.", "r²SCAN+SOC single point with band energies (74 atoms, 18 k-points, with a search for the band edges over many further k-points): 21 s on 16 vCPUs (AMD EPYC).", "Together these used 58 vCPU-minutes.", "Of these, the runs added for a study of the band edges with spin–orbit coupling (methods run: r²SCAN, r²SCAN+SOC) used 31 vCPU-minutes.", "A calculation may also rest on runs that weren't added for it."]}}